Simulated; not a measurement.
{"material": "Mg(0001) on Ti₂N(111) (anti-rutile structure)", "family": "metal films on conducting carbides and nitrides", "design": {"metal": "Mg(0001)", "substrate": "Ti2N(111)"}, "interface": "Mg(0001) on Ti₂N(111) (anti-rutile structure)", "metal_structure": "hcp", "model": "A clean film on a clean face, at 0 K. It is strained to a common cell with at least six of its atoms to a layer, and never to a smaller one or a multiple of that, even where the two lattices match, so it usually meets the face at many different sites. The work of adhesion is the work to part them, or twice the metal's surface energy if that is less. The contact angle follows from it by the Young–Dupré equation.", "method": "r²SCAN+rVV10 with PAW at 450 eV, in the DFT code. The learned potential PET-MAD searched for the face's reconstruction and the film's placing, and DFT relaxed the lowest that it found, with the ceramic's lower half held and the film's outer layers rigid. There is no dipole correction. Each material's crystal and surface energy, and an insulator's band edges, were calculated once beforehand, and aren't among this design's timed runs.", "check_against_measurements": {"summary": "The work of adhesion was compared with published wetting, mostly read at second hand (Samsonov 1980, Xiao 1996, Nicholas 1998, Frage 2002, and others). Nearly all is of liquid drops, whose works were divided by 0.78, the median ratio of the liquids' measured tensions to the calculated surface energies. Only six pairs on these crystals were scored, too few for a verdict. Changes between Ag, Cu, Co and Ni on TiN were 0.89 J/m² off, against 1.68 for predicting none. The one change of substrate was 2.7 J/m² off, against a single doubtful angle for Co on ZrN, so the least change is supported only for a change of metal. On TiN and TiC, Ag, Cu, Co and Sn came out 0.5 to 1.2 J/m² too high. Pairs that reacted in the laboratory or were disputed were left out, though some are allowed here, such as Co on TiC. The angle was not scored, and the height is unchecked. Those six are all on the rock salt structure. Two that were found later, Cu on Mo₂C and Ag on Ti₂SnC, were missed by 0.1 and 0.2 J/m². The second was calculated to wet fully, so its value is just twice silver's surface energy. The other structures are unchecked, as are films of Sb, Bi and compounds.", "properties": {"work of adhesion": {"bar": "missed, with an error in a change of 1.30 J/m² where at most 0.45 was allowed, on 4 independent changes where 8 were needed", "least_change_taken_as_resolved": "1.5 J/m²"}}}, "work_of_adhesion_J_per_m2": 1.33, "work_to_part_J_per_m2": 1.85, "work_to_part_before_sides_relax_J_per_m2": 1.99, "work_to_part_by_PET_MAD_J_per_m2": 1.83, "contact_angle_degrees": 0, "metal_surface_energy_J_per_m2": 0.66, "ceramic_surface_energy_mean_of_both_faces_J_per_m2": 2.54, "first_layer_above_highest_ceramic_atom_angstrom": 2.29, "first_layer_to_nearest_ceramic_atom": {"Mg–Ti": {"least_angstrom": 2.88, "mean_angstrom": 2.94}, "Mg–N": {"least_angstrom": 2.27, "mean_angstrom": 2.91}}, "in_the_top_angstrom_of_a_cell_of_the_bare_face": "2 N and 4 Ti", "area_angstrom2": 64.2, "film_principal_strains": [0.0502, -0.0053], "angle_as_laid_between_film_shortest_in_plane_bond_and_face_shortest_repeat_degrees": 14.5, "k_mesh": [5, 3, 1], "crystals": ["Ti₂N is indexed in P42/mnm, with a = 4.925 Å, c = 3.019 Å, as DFT relaxed it. It started from the Crystallography Open Database's entry 1100031, which PET-MAD relaxed first."], "structure_relaxed_by_PET_MAD": {"cell_angstrom": [[5.776, 0.0, 0.0], [-2.622, 11.114, 0.0], [0.0, 0.0, 28.202]], "elements": ["Ti", "Ti", "Ti", "Ti", "Ti", "Ti", "N", "N", "Ti", "Ti", "N", "N", "Ti", "Ti", "N", "N", "Ti", "Ti", "Ti", "Ti", "Ti", "Ti", "N", "N", "Ti", "Ti", "Ti", "Ti", "Ti", "Ti", "N", "N", "Ti", "Ti", "N", "N", "Ti", "Ti", "Ti", "Ti", "Ti", "Ti", "N", "N", "Ti", "Ti", "N", "N", "Mg", "Mg", "Mg", "Mg", "Mg", "Mg", "Mg", "Mg", "Mg", "Mg", "Mg", "Mg", "Mg", "Mg", "Mg", "Mg", "Mg", "Mg", "Mg", "Mg", "Mg", "Mg", "Mg", "Mg", "Mg", "Mg", "Mg", "Mg"], "positions_angstrom": [[2.951, 2.21, 5.558], [-1.248, 7.767, 5.558], [0.097, 2.614, 5.78], [1.674, 8.171, 5.78], [4.093, 4.924, 5.756], [-0.106, 10.481, 5.756], [1.325, 1.003, 5.5], [2.902, 6.56, 5.5], [1.266, 5.348, 5.914], [2.843, 10.905, 5.914], [4.2, 3.179, 6.795], [0.001, 8.736, 6.795], [1.386, 1.049, 7.736], [2.963, 6.606, 7.736], [1.295, 5.35, 7.95], [2.872, 10.907, 7.95], [4.272, 1.461, 7.94], [0.072, 7.018, 7.94], [2.548, 3.717, 7.915], [-1.65, 9.274, 7.915], [-0.356, 4.132, 8.15], [1.222, 9.689, 8.15], [2.622, 1.981, 9.091], [-1.577, 7.538, 9.091], [1.429, 5.345, 10.014], [3.041, 10.901, 10.024], [2.782, 0.368, 10.384], [4.323, 5.914, 10.377], [0.915, 2.502, 10.17], [2.471, 8.043, 10.125], [-0.264, 4.194, 10.263], [1.332, 9.757, 10.245], [3.784, 3.064, 10.419], [-0.422, 8.65, 10.365], [0.933, 0.903, 11.393], [2.453, 6.458, 11.369], [-0.177, 4.144, 12.339], [1.457, 9.635, 12.289], [2.893, 4.859, 12.577], [-1.218, 10.423, 12.587], [4.924, 1.321, 12.402], [0.646, 6.876, 12.333], [3.896, 3.082, 12.595], [-0.317, 8.641, 12.457], [2.189, 2.017, 12.68], [3.7, 7.64, 12.61], [-1.093, 5.879, 12.666], [3.22, 0.258, 12.69], [0.887, 11.084, 14.912], [3.817, 9.383, 15.164], [1.37, 14.144, 14.894], [3.865, 12.449, 15.077], [1.81, 17.155, 14.932], [4.441, 15.546, 14.968], [-1.065, 18.721, 14.978], [2.203, 12.34, 17.575], [5.053, 10.794, 17.602], [2.441, 15.506, 17.514], [-0.539, 13.925, 17.549], [2.454, 18.725, 17.51], [-0.41, 17.102, 17.563], [2.099, 9.201, 17.615], [1.207, 10.821, 20.14], [4.058, 9.233, 20.14], [1.284, 13.996, 20.14], [4.134, 12.408, 20.14], [1.36, 17.171, 20.14], [4.21, 15.584, 20.14], [-1.49, 18.759, 20.14], [2.208, 12.408, 22.702], [5.058, 10.821, 22.702], [2.284, 15.584, 22.702], [-0.642, 13.996, 22.702], [2.361, 18.759, 22.702], [-0.566, 17.171, 22.702], [2.132, 9.233, 22.702]]}, "structure_relaxed_by_DFT": {"cell_angstrom": [[5.776, 0.0, 0.0], [-2.622, 11.114, 0.0], [0.0, 0.0, 28.202]], "elements": ["Ti", "Ti", "Ti", "Ti", "Ti", "Ti", "N", "N", "Ti", "Ti", "N", "N", "Ti", "Ti", "N", "N", "Ti", "Ti", "Ti", "Ti", "Ti", "Ti", "N", "N", "Ti", "Ti", "Ti", "Ti", "Ti", "Ti", "N", "N", "Ti", "Ti", "N", "N", "Ti", "Ti", "Ti", "Ti", "Ti", "Ti", "N", "N", "Ti", "Ti", "N", "N", "Mg", "Mg", "Mg", "Mg", "Mg", "Mg", "Mg", "Mg", "Mg", "Mg", "Mg", "Mg", "Mg", "Mg", "Mg", "Mg", "Mg", "Mg", "Mg", "Mg", "Mg", "Mg", "Mg", "Mg", "Mg", "Mg", "Mg", "Mg"], "positions_angstrom": [[2.951, 2.21, 5.558], [-1.248, 7.767, 5.558], [0.097, 2.614, 5.78], [1.674, 8.171, 5.78], [4.093, 4.924, 5.756], [-0.106, 10.481, 5.756], [1.325, 1.003, 5.5], [2.902, 6.56, 5.5], [1.266, 5.348, 5.914], [2.843, 10.905, 5.914], [4.2, 3.179, 6.795], [0.001, 8.736, 6.795], [1.386, 1.049, 7.736], [2.963, 6.606, 7.736], [1.295, 5.35, 7.95], [2.872, 10.907, 7.95], [4.272, 1.461, 7.94], [0.072, 7.018, 7.94], [2.548, 3.717, 7.915], [-1.65, 9.274, 7.915], [-0.356, 4.132, 8.15], [1.222, 9.689, 8.15], [2.622, 1.981, 9.091], [-1.577, 7.538, 9.091], [1.418, 5.354, 10.01], [3.015, 10.914, 10.028], [2.739, 0.331, 10.349], [4.294, 5.883, 10.34], [0.922, 2.493, 10.171], [2.48, 8.037, 10.129], [-0.269, 4.186, 10.24], [1.318, 9.746, 10.235], [3.804, 3.024, 10.394], [-0.409, 8.611, 10.359], [0.947, 0.894, 11.394], [2.476, 6.444, 11.368], [-0.177, 4.121, 12.291], [1.432, 9.615, 12.271], [2.89, 4.806, 12.532], [-1.236, 10.393, 12.58], [4.933, 1.296, 12.391], [0.662, 6.848, 12.317], [3.905, 3.047, 12.578], [-0.324, 8.611, 12.481], [2.184, 1.99, 12.678], [3.702, 7.596, 12.625], [-1.094, 5.846, 12.653], [3.202, 0.234, 12.687], [0.98, 11.045, 14.9], [3.973, 9.219, 15.166], [1.411, 14.1, 14.857], [3.899, 12.328, 15.075], [1.761, 17.12, 14.929], [4.436, 15.509, 14.93], [-1.139, 18.771, 14.974], [2.231, 12.352, 17.581], [5.085, 10.754, 17.589], [2.455, 15.488, 17.51], [-0.528, 13.905, 17.527], [2.488, 18.67, 17.543], [-0.399, 17.101, 17.539], [2.134, 9.22, 17.582], [1.224, 10.806, 20.097], [4.074, 9.219, 20.097], [1.3, 13.982, 20.097], [4.15, 12.394, 20.097], [1.376, 17.157, 20.097], [4.226, 15.57, 20.097], [-1.474, 18.745, 20.097], [2.224, 12.394, 22.66], [5.074, 10.806, 22.66], [2.3, 15.57, 22.66], [-0.626, 13.982, 22.66], [2.377, 18.745, 22.66], [-0.55, 17.157, 22.66], [2.148, 9.219, 22.66]]}, "work_of_adhesion_is_capped": "The calculated work to part is larger than the metal's own work of cohesion, so the work of adhesion is the latter. The work to part is the interface's, and a margin of under about 0.1 J/m² doesn't settle which would break first.", "run_times": ["search of a film's placings with PET-MAD (76 atoms): 58 s on 16 vCPUs (AMD EPYC).", "r²SCAN+rVV10 relaxation of a slab, 5 runs (28 to 76 atoms): 69 to 187 s each on 16 vCPUs (AMD EPYC, Intel Xeon)."]}